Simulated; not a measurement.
{"formula": "Sc2MgB6", "space_group": "P6/mmm", "property": "relaxed structure and formation energy", "method": {"name": "r²SCAN", "program": "dft", "known_error": "On alloys and other crystals with few anions or none in our tests, it missed measured formation enthalpies by 0.05 eV per atom and volumes by 1.5% on average. Its competing phases and elements may have used any of our builds. Put on one zero, their energies agreed within 0.13 meV per atom in nine of ten, but about one magnetic run in fifty ended in another state."}, "notes": ["A learned potential took the relaxation's first steps, and DFT finished it. No distortion of lower symmetry was looked for, except any that an order of spins or orbitals brings, so the crystal may be unstable against one.", "The hull is built from a list of measured and predicted phases of these elements, in the same method. Most of those were relaxed by a learned potential and then loosely by DFT, which in a few left the potential's cell as it was.", "In our tests the cohesive energies of 22 transition metals missed by 0.4 eV per atom on average, and a compound carries its elements' errors in proportion.", "The states at the Fermi level are averaged over about 0.1 eV.", "The formation energy is relative to hcp Sc (ferromagnetic in r²SCAN, unlike the real metal; the moments lower that metal by about 40 meV per Sc atom), hcp Mg and α-rhombohedral B.", "Our list of phases has no other structure of this formula, so none was compared."], "values": {"formation_energy_eV_per_atom": -0.666, "energy_above_hull_meV_per_atom": 0, "cohesive_energy_eV_per_atom": 5.88, "band_gap_eV": 0.0, "states_at_fermi_level_per_eV_per_atom": 0.18, "unenhanced_sommerfeld_coefficient_mJ_per_K2_per_mol_of_atoms": 0.42, "density_g_per_cm3": 3.34, "volume_Å3_per_atom": 9.89, "magnetic_order": "none", "dimensions_of_bonding": 3, "is_polar": false, "nearest_neighbours_Å": {"B–B": 1.78, "Sc–B": 2.51, "Mg–B": 2.52}, "neighbours": {"Sc": "12 B at 2.51 Å, 5 Sc (3 at 3.12 and 2 at 3.52 Å) and 3 Mg at 3.12 Å", "Mg": "12 B at 2.52 Å", "B": "3 B (1 at 1.78 and 2 at 1.81 Å), 4 Sc at 2.51 Å and 2 Mg at 2.52 Å"}, "shortest_distances_of_other_pairs_Å": {"Mg–Mg": 3.52}, "lowest_mixture_of_other_formulas": [{"formula": "ScB2", "space_group": "P6/mmm", "share_of_atoms": 0.667, "formation_energy_eV_per_atom": -0.903, "structure_is_from": "the Materials Project"}, {"formula": "MgB2", "space_group": "P6/mmm", "share_of_atoms": 0.333, "formation_energy_eV_per_atom": -0.182, "structure_is_from": "the Materials Project"}], "energy_above_that_mixture_meV_per_atom": -3}, "structure": {"cell": {"a": 5.405, "c": 3.518}, "sites": [["Sc", "2c", "1/3", "2/3", 0], ["Mg", "1a", 0, 0, 0], ["B", "6k", 0.335, 0, 0.5]], "relaxed_in": "r²SCAN", "before_relaxation": {"source": "a calculated one from the Alexandria database", "space_group": "P6/mmm", "cell": {"a": 5.406, "c": 3.525}, "sites": [["Sc", "2c", "1/3", "2/3", 0], ["Mg", "1a", 0, 0, 0], ["B", "6k", 0.3348, 0, 0.5]]}}, "notes_on_the_results": {"notes": ["The relaxed crystal is itself among the listed phases, one from Alexandria.", "No moments survive from a start with parallel spins.", "Its electrons could fill whole bands, but these overlap the next by at least 1.53 eV."]}, "run_times": {"relaxation_and_ground_state": ["The learned potential PET-MAD, first guess at the structure, which DFT may not use (9 atoms): 14 s on 4 vCPUs (Intel Xeon).", "r²SCAN single point, 4 runs (9 atoms): from 6 s (490 k-points, light settings) to 8 s (1,134 k-points) on 4 vCPUs (AMD EPYC), summing to 28 s.", "r²SCAN relaxation (9 atoms, 539 k-points, 6 steps): 11 s on 4 vCPUs (AMD EPYC).", "r²SCAN relaxation (9 atoms, 1,134 k-points, 4 steps): 6 s on 16 vCPUs (AMD EPYC).", "r²SCAN single point with band energies (9 atoms, 704 k-points, bands at 204 k-points): 11 s on 4 vCPUs (AMD EPYC).", "Together these used 5.9 vCPU-minutes."]}}